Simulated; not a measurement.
{"formula": "Sc6ZnIn3", "space_group": "P2_1/m", "property": "magnetic ground state among collinear orders", "method": {"name": "r²SCAN", "program": "dft", "known_error": "On metals with no moment on V to Ni or in an f shell in our tests, it told rightly whether a magnet has a net moment or is an antiferromagnet in 4 of 7, gave moments to 7 of 18 that have no magnetic order, and made weak magnets' moments several times too large. Its competing phases and elements may have used any of our builds. Put on one zero, their energies agreed within 0.13 meV per atom in nine of ten, but about one magnetic run in fifty ended in another state."}, "notes": ["The moments are spins alone, and a site's is that within a sphere whose radius is about 0.4 of its atom's shortest bond.", "A label such as Sc1 counts that element's sites, in the structure's order.", "The polarisation is averaged over about 0.1 eV.", "r²SCAN can give a metal moments that are too large, or that the real one lacks, and can choose the wrong order."], "caution": "Some of these results are doubtful; see the notes after them.", "values": {"magnetic_order": "ferromagnetic", "kind_of_order_is_decided_in_this_method": false, "net_moment_μB_per_formula_unit": 2.45, "magnetisation_T": 0.13, "site_moments_μB": {"Sc1": 0.35, "Sc2": 0.11, "Sc3": 0.49, "Sc4": 0.24, "Sc5": 0.22, "Sc6": 0.19, "In2": -0.06}, "spin_polarisation_at_fermi_level_percent": 19, "list_of_orders": [{"order": "parallel spins", "energy_meV_per_magnetic_atom": 0}, {"order": "spins opposed in none of the Sc3–Sc4 pairs at 3.10 Å, none of the Sc1–Sc1 pairs at 3.30 Å, all of the Sc5–Sc6 pairs at 4.70 Å and all of the Sc6–Sc6 pairs at 4.76 Å", "energy_meV_per_magnetic_atom": 2.4}, {"order": "spins opposed in none of the Sc3–Sc4 pairs at 3.10 Å, all of the Sc1–Sc1 pairs at 3.30 Å and all of the Sc6–Sc6 pairs at 4.76 Å (0.2 to 0.5 μB on only 4/5 of the Sc)", "energy_meV_per_magnetic_atom": 14.6}, {"order": "spins opposed in all of the Sc3–Sc4 pairs at 3.10 Å, all of the Sc1–Sc1 pairs at 3.30 Å, none of the Sc5–Sc6 pairs at 4.70 Å and all of the Sc6–Sc6 pairs at 4.76 Å (0.2 μB on only 1/5 of the Sc)", "energy_meV_per_magnetic_atom": 37}]}, "structure": {"cell": {"a": 8.597, "b": 4.991, "c": 10.817, "beta": 108.38}, "sites": [["Sc", "2e", 0.0434, 0.25, 0.4169], ["Sc", "2e", 0.269, 0.25, 0.0078], ["Sc", "2e", 0.3602, 0.25, 0.3301], ["Sc", "2e", 0.4146, 0.25, 0.6295], ["Sc", "2e", 0.6468, 0.25, 0.1903], ["Sc", "2e", 0.8261, 0.25, 0.8224], ["Zn", "2e", 0.5421, 0.25, 0.9013], ["In", "2e", 0.1253, 0.25, 0.7192], ["In", "2e", 0.7216, 0.25, 0.5228], ["In", "2e", 0.9704, 0.25, 0.1165]], "relaxed_in": "r²SCAN", "starting_structure": "a calculated one from the Alexandria database"}, "ground_state": {"method": "r²SCAN", "program": "dft", "energy_above_hull_meV_per_atom": 61}, "notes_on_the_results": {"notes": ["By their coarse meshes of k-points, the list's energies can be several meV off.", "The magnetic order is undecided, since the lowest states are too close to rank with confidence. One of them has opposed spins and no net moment, and the values are for another.", "This is the lowest state found from 48 collinear starts. The list's distances and energies, per magnetic atom, are from rougher runs with fewer k-points, on the structure relaxed from parallel spins. With the two compared states relaxed and with the full k-points, the best other state lies 1.1 meV per magnetic atom higher. The list leaves out further states, from +15.6 up. The atoms that count as magnetic here are 1/3 of the Sc."]}}